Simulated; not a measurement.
{"formula": "Ag2CdSiO4", "space_group": "I-4", "property": "piezoelectric response", "method": {"name": "r²SCAN, from the Berry phases and stresses of strained cells, the Born charges and the vibrations at Γ, at 0 K", "program": "dft", "known_error": "In our tests of r²SCAN on three crystals like wurtzite, d₃₃ was 2 to 20% from the measured one, and a soft crystal's coefficients, or those whose electrons' and atoms' parts largely cancel, can be much further off."}, "notes": ["The coefficients are the independent ones of one domain, in Voigt's notation, with x along a and y in the plane of a and b. e is for a held strain, and d for a free crystal.", "The remaining notes are on the crystal's structure and ground state.", "r²SCAN puts Cu's and Ag's filled d levels too high, so such a compound's gap is typically 0.8 to 1.5 eV too narrow, and can close."], "caution": "Some of these results are doubtful; see the notes after them.", "values": {"largest_longitudinal_e_C_per_m2": 0.43, "largest_longitudinal_d_pC_per_N": 10.4, "largest_shear_d_pC_per_N": 27.9, "size_of_hydrostatic_d_pC_per_N": 0.0, "largest_longitudinal_g_mV_m_per_N": 38.1, "largest_thickness_coupling_k2_percent": 0.6, "largest_shear_thickness_coupling_k2_percent": 4.0, "largest_clamped_film_e31f_C_per_m2": 0.89, "largest_harvesting_figure_GPa": 3.9, "e_C_per_m2": {"e14": -0.09, "e15": -0.23, "e31": -0.66, "e36": 0.06}, "d_pC_per_N": null, "elastic_constants_GPa": {"C11": 162, "C12": 107, "C13": 74.0, "C33": 118, "C44": 15.2, "C66": 6.9, "C16": 1.2}}, "structure": {"cell": {"a": 5.837, "c": 6.243}, "sites": [["Ag", "2a", 0, 0, 0], ["Ag", "2c", 0, 0.5, 0.25], ["Cd", "2b", 0, 0, 0.5], ["Si", "2d", 0, 0.5, 0.75], ["O", "8g", 0.1512, 0.3277, 0.5978]], "relaxed_in": "r²SCAN", "starting_structure": "a calculated one from the Alexandria database"}, "ground_state": {"method": "r²SCAN", "program": "dft", "energy_above_hull_meV_per_atom": 73, "magnetic_order": "none"}, "notes_on_the_results": {"notes": ["Strain coefficients, for a free crystal, as calculated but too unsure to count: d₁₄ = −6.0, d₁₅ = −14.8, d₃₁ = −12.3 and d₃₆ = 13.2 pC/N.", "The longitudinal e is largest in size along (x, y, z) = (−0.04, 0.82, 0.58), at +0.43 C/m². Of that, +0.06 comes from the electrons with the atoms held, and +0.37 from the atoms' shifts, to which the vibration at 34 cm⁻¹ (71% Ag and 18% O, by kinetic energy) gives +0.43.", "A plate's most nearly longitudinal thickness vibration has a coupling k² of up to 0.6%, with the plate's normal along (x, y, z) = (−0.04, 0.74, 0.67). Along it, the static permittivity with the cell held is 28.6, and the stiffness against stretching is 125 GPa. A shear thickness vibration's k² is up to 4.0%, with the normal along (x, y, z) = (0.42, 0.42, 0.81). Its motion is along (x, y, z) = (−0.68, 0.74, −0.03), with an e of 0.42 C/m² in size and a stiffness at zero field of 19.5 GPa. The static permittivity along that normal is 25.0.", "In a film that its substrate holds in the plane, the transverse coefficient e₃₁,f, which is the charge on its faces for a stretch in the plane, is up to 0.89 C/m² in size, with the film's normal along (x, y, z) = (0.51, 0.00, 0.86). With that normal, e₃₁,f is +0.88 C/m² for a stretch along (x, y, z) = (0.07, 1.00, −0.04), against +0.02 for one across that. Of the +0.88, 0.00 comes from the electrons with the atoms held, and +0.88 from the atoms' shifts, to which the vibration at 69 cm⁻¹ (71% Cd and 21% Ag, by kinetic energy) gives +0.85. The harvesting figure e₃₁,f²/ε is up to 3.9 GPa, with the normal along (x, y, z) = (−0.01, 0.41, 0.91), where e₃₁,f is 0.87 C/m² in size and the film's relative permittivity is 22.2.", "The strain coefficients d are too unsure to count one by one, since together they would change by more than a quarter with C₁₁, C₂₂, … C₆₆ each 1 GPa stiffer and the vibrations stiffer by their likely error. Most of that change comes from the vibrations, the lowest of which is at 34 cm⁻¹. The largest longitudinal d is less sensitive, and is 10.4 pC/N in size, with the field along (x, y, z) = (0.82, 0.00, 0.58). A plate's largest voltage coefficient g is less sensitive, and is 38.1 mV m/N in size, with the field along (x, y, z) = (0.76, 0.00, 0.65). The largest shear coefficient is less sensitive, and is 27.9 pC/N in size, with the field along c. The crystal isn't polar, so an equal pressure on all sides gives no polarisation."]}, "run_times": {"this_property": ["r²SCAN DFPT Γ-point phonons, permittivity and Born charges with their ground state (8 atoms, 6×6×6 k-mesh, further k-points of its own for the field's response): 36 s on 16 vCPUs (AMD EPYC).", "r²SCAN DFPT Γ-point phonons with their ground state (8 atoms, 864 k-points): 39 s on 16 vCPUs (AMD EPYC).", "r²SCAN single point with Berry-phase polarisation, 5 runs (8 atoms, 7×7×7 k-mesh): 30 to 68 s each on 4 vCPUs (AMD EPYC), summing to 4.2 min.", "Together these used 37 vCPU-minutes."]}}